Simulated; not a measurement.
{"formula": "AgZn3", "space_group": "Cmcm", "property": "electric field gradients and quadrupole couplings", "method": {"name": "r²SCAN", "program": "dft", "known_error": "In our tests on 74 crystals, 83 quadrupole couplings of various elements lay typically 10% from the measured ones, and within 25% four times in five, though small ones can be far off."}, "notes": ["The gradients are for atoms at rest. Vzz is the tensor's principal value of largest size. A coupling is the size of eQVzz/h, for the isotope's tabulated quadrupole moment Q (Stone, IAEA, INDC(NDS)-0833, 2021). A site's number counts its element's sites in the structure's order."], "caution": "Some of these results are doubtful; see the notes after them.", "structure": {"cell": {"a": 5.561, "b": 9.793, "c": 4.368}, "sites": [["Ag", "4c", 0, 0.0908, 0.25], ["Zn", "4c", 0, 0.5818, 0.25], ["Zn", "8g", 0.2453, 0.3342, 0.25]], "relaxed_in": "r²SCAN", "starting_structure": "a calculated one from the Alexandria database"}, "values": {"sites": {"Ag": {"Vzz_1e21_V_per_m2": -1.27, "asymmetry": 0.03}, "Zn1": {"Vzz_1e21_V_per_m2": 1.12, "asymmetry": 0.14, "Vzz_axis": "along b", "isotope": "67Zn", "quadrupole_coupling_size_MHz": 3.3, "highest_NQR_line_MHz": 0.986}, "Zn2": {"Vzz_1e21_V_per_m2": 1.18, "asymmetry": 0.16, "Vzz_axis": "towards a neighbouring Zn", "isotope": "67Zn", "quadrupole_coupling_size_MHz": 3.47, "highest_NQR_line_MHz": 1.04}}}, "ground_state": {"method": "r²SCAN", "program": "dft", "energy_above_hull_meV_per_atom": 10, "magnetic_order": "none"}, "notes_on_the_results": {"notes": ["At Zn1, a coarser mesh of k-points changes the gradient by 8%.", "At Ag, a coarser mesh of k-points may change the gradient by up to a quarter, or by 0.04 × 10²¹ V/m² where it is small."]}, "run_times": {"this_property": ["r²SCAN single point with electric field gradients, 2 runs (8 atoms): 12 s (1,536 k-points) and 23 s (3,240 k-points) on 16 vCPUs (AMD EPYC)."]}}